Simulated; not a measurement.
{"material": "amorphous Ti₅₈Mo₂₄Si₁₂W₆", "nominal_atomic_percent": {"Mo": 24.0, "Si": 12.0, "Ti": 58.0, "W": 6.0}, "how_its_cells_were_made": "The learned potential PET-MAD-S 1.6 cooled 6 melts of about 100 atoms (starting temperature 2100 to 2300 K) at 23 to 26 K/ps, with its pressure corrected to DFT's, to 45% of their starting temperature, and then to 300 K in a few ps. VASP, in r²SCAN at one k-point, without spin, then relaxed each glass's atoms and volume at 0 K. So fast a quench leaves more disorder than a real glass has, and the composition may really crystallise or unmix.", "cell": "Number 2 of 6. One cell's values scatter about the glass's.", "atoms_in_the_cell": {"Mo": 24, "Si": 12, "Ti": 58, "W": 6}, "structure": {"method": "A learned potential's quench, relaxed in r²SCAN by VASP.", "cubic_cell_side_angstrom": 11.775, "positions_angstrom": {"Mo": [[3.53, 4.23, 8.2], [6.24, 9.05, 11.49], [4.36, 6.72, 5.97], [10.66, 9.83, 2.34], [6.91, 7.52, 3.85], [2.61, 4.08, 3.55], [3.16, 10.98, 5.1], [10.47, 3.04, 0.99], [6.15, 10.18, 4.93], [2.15, 11.57, 9.99], [2.41, 9.32, 9.06], [7.74, 10.43, 7.11], [6.18, 4.33, 0.96], [7.99, 1.01, 6.0], [9.68, 0.16, 8.37], [9.5, 7.35, 2.67], [6.79, 3.86, 9.63], [8.67, 2.7, 7.97], [10.16, 7.15, 9.64], [7.02, 0.79, 8.99], [2.34, 0.02, 0.87], [11.65, 6.56, 6.42], [0.61, 11.38, 4.73], [2.52, 5.13, 10.77]], "Si": [[1.33, 3.02, 7.36], [4.34, 4.26, 5.46], [0.45, 7.82, 8.48], [4.9, 0.69, 4.16], [8.46, 4.37, 0.13], [0.49, 3.01, 2.69], [10.76, 10.44, 6.47], [6.3, 2.07, 11.28], [3.34, 11.31, 7.62], [3.61, 4.48, 1.32], [5.3, 8.12, 1.82], [0.26, 3.74, 10.96]], "Ti": [[7.62, 6.35, 10.29], [9.04, 10.85, 10.52], [3.33, 1.96, 6.08], [0.25, 7.73, 1.79], [9.2, 6.36, 5.26], [0.54, 5.13, 8.8], [2.59, 1.16, 3.18], [5.2, 10.57, 9.33], [4.14, 8.59, 4.12], [1.87, 4.98, 5.96], [6.67, 5.39, 5.38], [0.17, 0.5, 2.1], [10.44, 1.38, 6.2], [2.89, 7.17, 1.6], [0.81, 2.29, 5.01], [4.56, 9.1, 6.99], [3.41, 9.41, 11.73], [6.13, 3.16, 7.04], [2.67, 6.77, 8.01], [4.33, 3.54, 10.81], [2.06, 2.36, 9.66], [4.89, 1.89, 1.71], [6.9, 11.61, 0.46], [11.51, 0.81, 10.99], [7.63, 9.54, 2.2], [5.56, 0.32, 6.64], [11.43, 10.11, 9.15], [1.62, 9.01, 6.36], [4.73, 10.72, 2.23], [9.24, 8.57, 0.03], [6.16, 2.98, 4.07], [10.44, 5.99, 0.1], [10.74, 4.17, 6.69], [1.38, 7.29, 10.85], [8.43, 4.85, 2.87], [7.55, 8.84, 9.2], [4.52, 1.66, 8.81], [9.78, 8.25, 7.36], [4.67, 7.93, 9.61], [0.92, 0.36, 7.51], [11.31, 8.46, 4.63], [4.96, 6.29, 11.68], [8.82, 1.86, 10.77], [9.47, 0.21, 1.3], [7.25, 0.34, 3.33], [0.25, 9.95, 0.05], [9.83, 11.32, 4.1], [5.65, 5.81, 8.18], [7.04, 7.76, 6.69], [5.06, 5.76, 3.06], [1.79, 9.8, 2.91], [1.0, 5.17, 1.42], [7.45, 6.77, 1.19], [8.69, 9.09, 4.79], [9.9, 2.2, 3.55], [1.99, 2.51, 0.69], [11.31, 5.13, 3.9], [1.86, 6.88, 4.03]], "W": [[8.51, 3.59, 5.34], [9.74, 4.36, 9.77], [8.34, 5.51, 7.67], [11.2, 2.34, 8.83], [7.76, 2.39, 1.68], [4.46, 0.35, 11.3]]}}, "density": {"method": "The volume that VASP's r²SCAN gave after the learned potential's quench.", "known_error": "Against 31 measured amorphous metals it was 3% high on average, and its root-mean-square error in a change was 9%.", "g_per_cm3": 6.63}, "resistivity": {"method": "Calculated by the Kubo–Greenwood formula, in r²SCAN without spin, by our plane-wave PAW DFT code, at 500 eV on a shifted 3×3×3 mesh. The formula's delta function is broadened to a half-width of 0.1 eV at 1/e of its height. The conductivity is averaged over the axes. The structure is VASP's relaxed one, with no thermal motion, so the temperature enters only by the Fermi function. Spin–orbit coupling, localisation beyond the cell, and a real sample's impurities, voids and surfaces are left out.", "known_error": "It narrowly missed our bar on 93 measured amorphous metals with under 40% of Mn, Fe and Co. It was about 10% low on average, and the root-mean-square error of the logarithm was 26% (32% among films), against 53% for one constant. By a split made afterwards, the 71 that are based on transition metals give 21% against 28%, with 83% of clearly different pairs in the right order, where our bar is 85%. All ten that measure over 300 µΩ cm came out at 0.4 to 0.7 of that. Only one of the 93 held nitrogen, and none was a boride or phosphide of an early transition metal.", "at_300_k_microohm_cm": 170.0, "at_other_broadenings_microohm_cm": {"0.05 eV": 176.0, "0.2 eV": 168.0, "0.4 eV": 158.0}, "notes_on_the_results": {"cautions": ["Among the checked alloys that were calculated at 100 to 200 µΩ cm, one constant did as well as this method (22%), so a small difference from another such alloy may not be real."]}}, "density_of_states": {"method": "Our sums over the same levels, in r²SCAN without spin, by our plane-wave PAW DFT code, each broadened by exp(−x²/s²) with s = 0.15 eV, and counting both spins.", "known_error": "It wasn't checked against measurements. A measured Sommerfeld coefficient is larger than the bare one, by the electrons' coupling to vibrations and spins.", "at_the_fermi_level_per_ev_and_atom": 0.93}, "run_times": ["r²SCAN ground state and Kubo–Greenwood sums in our DFT code (100 atoms): 293 s on 16 vCPUs (AMD EPYC)."]}